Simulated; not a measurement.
{"formula": "Sc5NCl8", "space_group": "C2/m", "property": "magnetic moments under pressure", "method": {"name": "r²SCAN, from cells of slightly less and more volume with the shape and atoms relaxed, at 0 K", "program": "dft", "known_error": "In our tests of r²SCAN on three strongly magnetic metals, the net moment's fall with pressure was within 12% of the measured one in two of them, but three times too small in YFe₂, and in 29 crystals whose d ln m/d ln V was 1 or more, another meta-GGA found no magnetic order in half, and typically differed by a factor of two in the rest."}, "notes": ["The remaining notes are on the crystal's structure and ground state.", "Without a U, r²SCAN can turn an insulating oxide or halide with moments into a metal.", "r²SCAN can give a metal moments that are too large, or that the real one lacks, and can choose the wrong order."], "caution": "Some of these results are doubtful; see the notes after them.", "structure": {"cell": {"a": 17.919, "b": 3.509, "c": 12.024, "beta": 130.04}, "sites": [["Sc", "2a", 0, 0, 0], ["Sc", "4i", 0.1572, 0, 0.6682], ["Sc", "4i", 0.4897, 0, 0.6114], ["N", "2c", 0, 0, 0.5], ["Cl", "4i", 0.0258, 0, 0.2354], ["Cl", "4i", 0.303, 0, 0.4394], ["Cl", "4i", 0.3287, 0, 0.1662], ["Cl", "4i", 0.3679, 0, 0.8929]], "relaxed_in": "r²SCAN", "starting_structure": "a calculated one from the Materials Project"}, "values": {"log_moment_slope_with_log_volume": null, "hydrostatic_bulk_modulus_GPa": 34.6}, "ground_state": {"method": "r²SCAN", "program": "dft", "energy_above_hull_meV_per_atom": 1, "magnetic_order": "ferromagnetic"}, "notes_on_the_results": {"notes": ["With 2% less and more volume (steps of 0.02 in ln V), and the shape and atoms relaxed, in the same magnetic order, the pressure changes by +0.76 and −0.62 GPa, which is a bulk modulus of 34.6 GPa. Each 1% of volume changes a by 0.58%, b by 0.20% and c by 0.31%, and the angles too.", "The integral of the spin density's size, which is 0.05 μB per atom, changes by −5.70% when squeezed and by −1.28% when stretched. Those make no single slope, as where the spin state changes. The squeezed side alone gives a d ln m/d ln V of 2.85 and the stretched side −0.64, and neither counts as a result."]}, "run_times": {"this_property": ["r²SCAN relaxation in a fixed cell, 9 runs (14 atoms, 320 k-points, spin-polarised): from 49 s to 88 s (both of those: 4 steps) on 16 vCPUs (AMD EPYC), summing to 10 min."]}}